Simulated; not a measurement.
{"formula": "Ag3InCl7", "space_group": "Cm", "property": "electric field gradients and quadrupole couplings", "method": {"name": "r²SCAN+rVV10", "program": "dft", "known_error": "In our tests on 74 crystals, 83 quadrupole couplings of various elements lay typically 10% from the measured ones, and within 25% four times in five, though small ones can be far off."}, "notes": ["The gradients are for atoms at rest. Vzz is the tensor's principal value of largest size. A coupling is the size of eQVzz/h, for the isotope's tabulated quadrupole moment Q (Stone, IAEA, INDC(NDS)-0833, 2021). A site's number counts its element's sites in the structure's order.", "Spin–orbit coupling is left out, which can move the gradients at and beside In. In our tests it moved some heavy elements' by next to nothing, and Bi's in Bi₂Se₃ by over half."], "caution": "Some of these results are doubtful; see the notes after them.", "values": {"sites": {"Ag1": {"Vzz_1e21_V_per_m2": -2.9, "asymmetry": 0.85}, "Ag2": {"Vzz_1e21_V_per_m2": -2.89, "asymmetry": 0.25}, "In": {"Vzz_1e21_V_per_m2": 8.55, "asymmetry": 0.17, "isotope": "115In", "quadrupole_coupling_size_MHz": 160, "highest_NQR_line_MHz": 26.5}, "Cl1": {"Vzz_1e21_V_per_m2": 13.3, "asymmetry": 0.15, "Vzz_axis": "along a (towards a neighbouring In)", "isotope": "35Cl", "quadrupole_coupling_size_MHz": 26.2, "highest_NQR_line_MHz": 13.1}, "Cl2": {"Vzz_1e21_V_per_m2": 6.21, "asymmetry": 0.78, "Vzz_axis": "along b", "isotope": "35Cl", "quadrupole_coupling_size_MHz": 12.3, "highest_NQR_line_MHz": 6.74}, "Cl3": {"Vzz_1e21_V_per_m2": -11.4, "asymmetry": 0.61, "Vzz_axis": "at 78° to its shortest bond (to Ag)", "isotope": "35Cl", "quadrupole_coupling_size_MHz": 22.6, "highest_NQR_line_MHz": 12.0}, "Cl4": {"Vzz_1e21_V_per_m2": -14.4, "asymmetry": 0.66, "Vzz_axis": "at 86° to its shortest bond (to Ag)", "isotope": "35Cl", "quadrupole_coupling_size_MHz": 28.5, "highest_NQR_line_MHz": 15.2}, "Cl5": {"Vzz_1e21_V_per_m2": 13.4, "asymmetry": 0.45, "Vzz_axis": "towards a neighbouring In", "isotope": "35Cl", "quadrupole_coupling_size_MHz": 26.5, "highest_NQR_line_MHz": 13.7}}}, "structure": {"cell": {"a": 9.96, "b": 8.562, "c": 7.244, "beta": 115.8}, "sites": [["Ag", "2a", 0, 0, 0], ["Ag", "4b", 0.1116, 0.2385, 0.5543], ["In", "2a", 0.4717, 0, 0.867], ["Cl", "2a", 0.2244, 0, 0.8776], ["Cl", "2a", 0.7016, 0, 0.7465], ["Cl", "2a", 0.986, 0, 0.3513], ["Cl", "4b", 0.3708, 0.2009, 0.5745], ["Cl", "4b", 0.5906, 0.2073, 0.1131]], "relaxed_in": "r²SCAN+rVV10", "starting_structure": "a calculated one from the Alexandria database"}, "ground_state": {"method": "r²SCAN+rVV10", "program": "dft", "energy_above_hull_meV_per_atom": 66, "magnetic_order": "none"}, "notes_on_the_results": {"notes": ["By Löwdin's projections, Cl1's p orbital along the axis of Vzz holds 1.70 electrons, and the two across it 1.92 each on average; Cl4's p orbital along the axis of Vzz holds 1.96 electrons, and the two across it 1.74 each on average; Cl5's p orbital along the axis of Vzz holds 1.67 electrons, and the two across it 1.91 each on average. These counts move charge from anions to cations, so they compare only between sites with like neighbours, and to about 0.03 electron. In our tests such counts followed large changes of a gradient, but not always those of about 10%.", "At Ag1, Ag2 and In, a coarser mesh of k-points may change the gradient by up to a quarter, or by 0.04 × 10²¹ V/m² where it is small.", "Where the asymmetry is near 1, Vzz's sign and axis say little.", "The remaining notes are on the crystal's structure and ground state.", "The crystal's relaxation moved far from the starting structure.", "The ground state's Fermi level lies about 0.5 eV below a gap of about 1.9 eV, with 1 hole between them for every 11 atoms.", "By the formula's charges, there are holes on its Ag or its anions, which r²SCAN+rVV10 may spread too far. So the real crystal may have moments or a gap, as most other salts with such holes do in our calculations."]}, "run_times": {"this_property": ["r²SCAN+rVV10 single point with electric field gradients, 2 runs (11 atoms): 35 s (324 k-points) and 54 s (700 k-points) on 16 vCPUs (Intel Xeon).", "r²SCAN+rVV10 single point (11 atoms, 324 k-points): 44 s on 16 vCPUs (Intel Xeon).", "Together these used 35 vCPU-minutes."]}}